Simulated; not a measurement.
{"series": "Cd on In in InP", "what_changes": "the dopant's concentration, and with it the shape of its ordered array", "about": "These values are gathered from the members' own records, and the series may have further members that aren't given here. A pair of members is compared in the methods that have both. The methods disagree on it if two put it in opposite orders, each by more than any stated margin, and it's otherwise too close to tell if one is within that margin. Signs are counted likewise. A percentage is null where the mean size is within the margin. Agreement between methods doesn't show that they're right.", "quantities": [{"quantity": "free electrons for each dopant, with holes negative", "methods_and_checks": ["Plane-wave PAW calculations in VASP 6.6.1 (our patched build) of ordered supercells with the undoped lattice, on r²SCAN's structures (with rVV10 in a layered host), with no spin–orbit coupling. Our own script unfolds their bands onto the host's."], "members": [{"member": "1.56% of the In sites (3.1×10²⁰ cm⁻³)", "r²SCAN": -1.0, "TASK": -1.0, "LAK": -1.0}, {"member": "3.12% of the In sites (6.1×10²⁰ cm⁻³)", "HSE06": -1.0, "r²SCAN": -1.0, "TASK": -1.0, "LAK": -1.0}, {"member": "3.7% of the In sites (7.3×10²⁰ cm⁻³)", "HSE06": -1.0, "r²SCAN": -1.0, "TASK": -1.0, "LAK": -1.0}, {"member": "6.25% of the In sites (1.2×10²¹ cm⁻³)", "HSE06": -1.0, "r²SCAN": -1.0, "TASK": -1.0, "LAK": -1.0}], "agreement": {"margin": 0.15, "all methods": {"on_each_member's_sign": {"agree": 4, "disagree": 0}, "on_each_pair's_order": {"agree": 0, "disagree": 0, "too_close_to_tell": 6}}, "TASK against r²SCAN": {"on_each_member's_sign": {"agree": 4, "disagree": 0}, "on_each_pair's_order": {"agree": 0, "disagree": 0, "too_close_to_tell": 6}, "mean_difference": 0.0, "mean_absolute_difference_as_percent_of_the_mean_size": 0.0, "mean_absolute_difference_in_changes_between_members_as_percent_of_their_mean_size": null}, "LAK against r²SCAN": {"on_each_member's_sign": {"agree": 4, "disagree": 0}, "on_each_pair's_order": {"agree": 0, "disagree": 0, "too_close_to_tell": 6}, "mean_difference": 0.0, "mean_absolute_difference_as_percent_of_the_mean_size": 0.0, "mean_absolute_difference_in_changes_between_members_as_percent_of_their_mean_size": null}, "HSE06 against r²SCAN": {"on_each_member's_sign": {"agree": 3, "disagree": 0}, "on_each_pair's_order": {"agree": 0, "disagree": 0, "too_close_to_tell": 3}, "mean_difference": 0.0, "mean_absolute_difference_as_percent_of_the_mean_size": 0.0, "mean_absolute_difference_in_changes_between_members_as_percent_of_their_mean_size": null}}}, {"quantity": "the change in the gap between the host's band edges, at the undoped lattice, in eV", "methods_and_checks": ["Plane-wave PAW calculations in VASP 6.6.1 (our patched build) of ordered supercells with the undoped lattice, on r²SCAN's structures (with rVV10 in a layered host), with no spin–orbit coupling. Our own script unfolds their bands onto the host's. None of these functionals has the carriers' dynamical screening, which narrows a real doped crystal's gap, and only the hybrid has part of their exchange. The gap's narrowing by carriers missed our check: for Si in β-Ga₂O₃ and Zn in GaAs, HSE06 gave only about 12% of that inferred from measurements, and the meta-GGAs about 5%. For 11 isovalent dopants in tetrahedral hosts and In₂O₃, HSE06's change of gap, with the lattice free, always had the measured sign, and a median error of 0.02 eV, or 18% (15 to 34% in the meta-GGAs). It missed our check on the differences between one host's dopants. The array's shape matters. For 147 dopants in two shapes of cell, scaled to one concentration, r²SCAN's change of gap differed by a median of 0.012 eV (28% of it), and for one in ten by over 0.04 eV, or more than its own size. The edges are the host's own, at Γ and at Γ, and each is the mean of any states that the dopant splits, at one k-point of the cell. Its own states, a split-off one or another valley may lie further into the gap."], "members": [{"member": "1.56% of the In sites (3.1×10²⁰ cm⁻³)", "r²SCAN": -0.023, "TASK": -0.028, "LAK": -0.029}, {"member": "3.12% of the In sites (6.1×10²⁰ cm⁻³)", "HSE06": -0.035, "r²SCAN": -0.018, "TASK": -0.025, "LAK": -0.026}, {"member": "3.7% of the In sites (7.3×10²⁰ cm⁻³)", "HSE06": -0.059, "r²SCAN": -0.035, "TASK": -0.044, "LAK": -0.044}, {"member": "6.25% of the In sites (1.2×10²¹ cm⁻³)", "HSE06": -0.033, "r²SCAN": -0.012, "TASK": -0.018, "LAK": -0.023}], "agreement": {"margin": 0.01, "all methods": {"on_each_member's_sign": {"agree": 4, "disagree": 0}, "on_each_pair's_order": {"agree": 3, "disagree": 0, "too_close_to_tell": 3}}, "TASK against r²SCAN": {"on_each_member's_sign": {"agree": 4, "disagree": 0}, "on_each_pair's_order": {"agree": 3, "disagree": 0, "too_close_to_tell": 3}, "mean_difference": -0.00675, "mean_absolute_difference_as_percent_of_the_mean_size": 30.7, "mean_absolute_difference_in_changes_between_members_as_percent_of_their_mean_size": 17.6}, "LAK against r²SCAN": {"on_each_member's_sign": {"agree": 4, "disagree": 0}, "on_each_pair's_order": {"agree": 3, "disagree": 0, "too_close_to_tell": 3}, "mean_difference": -0.0085, "mean_absolute_difference_as_percent_of_the_mean_size": 38.6, "mean_absolute_difference_in_changes_between_members_as_percent_of_their_mean_size": 21.6}, "HSE06 against r²SCAN": {"on_each_member's_sign": {"agree": 3, "disagree": 0}, "on_each_pair's_order": {"agree": 2, "disagree": 0, "too_close_to_tell": 1}, "mean_difference": -0.0207, "mean_absolute_difference_as_percent_of_the_mean_size": 95.4, "mean_absolute_difference_in_changes_between_members_as_percent_of_their_mean_size": 30.4}}}, {"quantity": "the change in the gap once the lattice is free, in eV", "methods_and_checks": ["Plane-wave PAW calculations in VASP 6.6.1 (our patched build) of ordered supercells with the undoped lattice, on r²SCAN's structures (with rVV10 in a layered host), with no spin–orbit coupling. Our own script unfolds their bands onto the host's. None of these functionals has the carriers' dynamical screening, which narrows a real doped crystal's gap, and only the hybrid has part of their exchange. The gap's narrowing by carriers missed our check: for Si in β-Ga₂O₃ and Zn in GaAs, HSE06 gave only about 12% of that inferred from measurements, and the meta-GGAs about 5%. For 11 isovalent dopants in tetrahedral hosts and In₂O₃, HSE06's change of gap, with the lattice free, always had the measured sign, and a median error of 0.02 eV, or 18% (15 to 34% in the meta-GGAs). It missed our check on the differences between one host's dopants. The array's shape matters. For 147 dopants in two shapes of cell, scaled to one concentration, r²SCAN's change of gap differed by a median of 0.012 eV (28% of it), and for one in ten by over 0.04 eV, or more than its own size. The edges are the host's own, at Γ and at Γ, and each is the mean of any states that the dopant splits, at one k-point of the cell. Its own states, a split-off one or another valley may lie further into the gap. To that is added the undoped host's change of gap, in r²SCAN, under the strain that would free the doped cell."], "members": [{"member": "1.56% of the In sites (3.1×10²⁰ cm⁻³)", "r²SCAN": -0.02, "TASK": -0.026, "LAK": -0.027}, {"member": "3.12% of the In sites (6.1×10²⁰ cm⁻³)", "HSE06": -0.03, "r²SCAN": -0.013, "TASK": -0.019, "LAK": -0.021}, {"member": "3.7% of the In sites (7.3×10²⁰ cm⁻³)", "HSE06": -0.053, "r²SCAN": -0.029, "TASK": -0.038, "LAK": -0.038}, {"member": "6.25% of the In sites (1.2×10²¹ cm⁻³)", "HSE06": -0.022, "r²SCAN": -0.001, "TASK": -0.007, "LAK": -0.012}], "agreement": {"margin": 0.01, "all methods": {"on_each_member's_sign": {"agree": 3, "disagree": 0, "too_close_to_tell": 1}, "on_each_pair's_order": {"agree": 3, "disagree": 0, "too_close_to_tell": 3}}, "TASK against r²SCAN": {"on_each_member's_sign": {"agree": 3, "disagree": 0, "too_close_to_tell": 1}, "on_each_pair's_order": {"agree": 4, "disagree": 0, "too_close_to_tell": 2}, "mean_difference": -0.00675, "mean_absolute_difference_as_percent_of_the_mean_size": 42.9, "mean_absolute_difference_in_changes_between_members_as_percent_of_their_mean_size": 9.9}, "LAK against r²SCAN": {"on_each_member's_sign": {"agree": 3, "disagree": 0, "too_close_to_tell": 1}, "on_each_pair's_order": {"agree": 3, "disagree": 0, "too_close_to_tell": 3}, "mean_difference": -0.00875, "mean_absolute_difference_as_percent_of_the_mean_size": 55.6, "mean_absolute_difference_in_changes_between_members_as_percent_of_their_mean_size": 14.3}, "HSE06 against r²SCAN": {"on_each_member's_sign": {"agree": 2, "disagree": 0, "too_close_to_tell": 1}, "on_each_pair's_order": {"agree": 2, "disagree": 0, "too_close_to_tell": 1}, "mean_difference": -0.0207, "mean_absolute_difference_as_percent_of_the_mean_size": 144.2, "mean_absolute_difference_in_changes_between_members_as_percent_of_their_mean_size": 25.0}}}, {"quantity": "the Fermi level's depth into the valence band, in eV", "methods_and_checks": ["Plane-wave PAW calculations in VASP 6.6.1 (our patched build) of ordered supercells with the undoped lattice, on r²SCAN's structures (with rVV10 in a layered host), with no spin–orbit coupling. Our own script unfolds their bands onto the host's. The rise of the absorption edge, or of the Fermi level over the valence edge, missed our check: for 10 donors in oxides and GaN, HSE06's was always above the measured one, by a median of 0.24 eV, or 82%, and the meta-GGAs' by 0.23 to 0.29 eV. It had the right order in 39 of the 41 pairs of one lab's samples that differ by over 0.05 eV. Between two shapes of cell, for 120 donors and acceptors in r²SCAN, the dopant's effect on the Fermi level differed by a median of 0.006 eV (2% of its depth), and for one in ten by over 0.04 eV (9%). Its effect on the mass differed by under 4% of the mass for nine in ten."], "members": [{"member": "1.56% of the In sites (3.1×10²⁰ cm⁻³)", "r²SCAN": 0.109, "TASK": 0.112, "LAK": 0.101}, {"member": "3.12% of the In sites (6.1×10²⁰ cm⁻³)", "HSE06": 0.178, "r²SCAN": 0.167, "TASK": 0.174, "LAK": 0.156}, {"member": "3.7% of the In sites (7.3×10²⁰ cm⁻³)", "HSE06": 0.208, "r²SCAN": 0.192, "TASK": 0.2, "LAK": 0.18}, {"member": "6.25% of the In sites (1.2×10²¹ cm⁻³)", "HSE06": 0.266, "r²SCAN": 0.249, "TASK": 0.259, "LAK": 0.232}], "agreement": {"margin": 0.03, "all methods": {"on_each_member's_sign": {"agree": 4, "disagree": 0}, "on_each_pair's_order": {"agree": 5, "disagree": 0, "too_close_to_tell": 1}}, "TASK against r²SCAN": {"on_each_member's_sign": {"agree": 4, "disagree": 0}, "on_each_pair's_order": {"agree": 5, "disagree": 0, "too_close_to_tell": 1}, "mean_difference": 0.007, "mean_absolute_difference_as_percent_of_the_mean_size": 3.9, "mean_absolute_difference_in_changes_between_members_as_percent_of_their_mean_size": 4.9}, "LAK against r²SCAN": {"on_each_member's_sign": {"agree": 4, "disagree": 0}, "on_each_pair's_order": {"agree": 5, "disagree": 0, "too_close_to_tell": 1}, "mean_difference": -0.012, "mean_absolute_difference_as_percent_of_the_mean_size": 6.7, "mean_absolute_difference_in_changes_between_members_as_percent_of_their_mean_size": 6.3}, "HSE06 against r²SCAN": {"on_each_member's_sign": {"agree": 3, "disagree": 0}, "on_each_pair's_order": {"agree": 2, "disagree": 0, "too_close_to_tell": 1}, "mean_difference": 0.0147, "mean_absolute_difference_as_percent_of_the_mean_size": 7.2, "mean_absolute_difference_in_changes_between_members_as_percent_of_their_mean_size": 7.3}}}, {"quantity": "the holes' optical mass, in free electron masses", "methods_and_checks": ["Plane-wave PAW calculations in VASP 6.6.1 (our patched build) of ordered supercells with the undoped lattice, on r²SCAN's structures (with rVV10 in a layered host), with no spin–orbit coupling. Our own script unfolds their bands onto the host's. The masses missed our check against measured plasma energies: for 10 pairs of host and dopant, HSE06's median error was 32%, and the meta-GGAs' 19 to 34%. In HSE06, Mo in In₂O₃ got no mass, and counts as a miss. P in Ge was within 1%, Sn in In₂O₃ about 10% too light, C in GaAs 45% too heavy, and Nb in SrTiO₃ 65% too light. Two labs' masses for Al in ZnO themselves differ by a factor of 1.8. Between two shapes of cell, for 120 donors and acceptors in r²SCAN, the dopant's effect on the Fermi level differed by a median of 0.006 eV (2% of its depth), and for one in ten by over 0.04 eV (9%). Its effect on the mass differed by under 4% of the mass for nine in ten."], "members": [{"member": "1.56% of the In sites (3.1×10²⁰ cm⁻³)", "r²SCAN": 0.503, "TASK": 0.496, "LAK": 0.552}, {"member": "3.12% of the In sites (6.1×10²⁰ cm⁻³)", "HSE06": 0.488, "r²SCAN": 0.508, "TASK": 0.496, "LAK": 0.55}, {"member": "3.7% of the In sites (7.3×10²⁰ cm⁻³)", "HSE06": 0.494, "r²SCAN": 0.518, "TASK": 0.504, "LAK": 0.56}, {"member": "6.25% of the In sites (1.2×10²¹ cm⁻³)", "HSE06": 0.517, "r²SCAN": 0.541, "TASK": 0.523, "LAK": 0.578}], "agreement": {"margin": 0.04, "all methods": {"on_each_member's_sign": {"agree": 4, "disagree": 0}, "on_each_pair's_order": {"agree": 0, "disagree": 0, "too_close_to_tell": 6}}, "TASK against r²SCAN": {"on_each_member's_sign": {"agree": 4, "disagree": 0}, "on_each_pair's_order": {"agree": 0, "disagree": 0, "too_close_to_tell": 6}, "mean_difference": -0.0128, "mean_absolute_difference_as_percent_of_the_mean_size": 2.5, "mean_absolute_difference_in_changes_between_members_as_percent_of_their_mean_size": null}, "LAK against r²SCAN": {"on_each_member's_sign": {"agree": 4, "disagree": 0}, "on_each_pair's_order": {"agree": 0, "disagree": 0, "too_close_to_tell": 6}, "mean_difference": 0.0425, "mean_absolute_difference_as_percent_of_the_mean_size": 8.2, "mean_absolute_difference_in_changes_between_members_as_percent_of_their_mean_size": null}, "HSE06 against r²SCAN": {"on_each_member's_sign": {"agree": 3, "disagree": 0}, "on_each_pair's_order": {"agree": 0, "disagree": 0, "too_close_to_tell": 3}, "mean_difference": -0.0227, "mean_absolute_difference_as_percent_of_the_mean_size": 4.3, "mean_absolute_difference_in_changes_between_members_as_percent_of_their_mean_size": null}}}, {"quantity": "the holes' optical mass over that of the undoped host's rigid bands with as many, less one, in %", "methods_and_checks": ["Plane-wave PAW calculations in VASP 6.6.1 (our patched build) of ordered supercells with the undoped lattice, on r²SCAN's structures (with rVV10 in a layered host), with no spin–orbit coupling. Our own script unfolds their bands onto the host's. Between two shapes of cell, for 120 donors and acceptors in r²SCAN, the dopant's effect on the Fermi level differed by a median of 0.006 eV (2% of its depth), and for one in ten by over 0.04 eV (9%). Its effect on the mass differed by under 4% of the mass for nine in ten."], "members": [{"member": "1.56% of the In sites (3.1×10²⁰ cm⁻³)", "r²SCAN": 4.0, "TASK": 4.0, "LAK": 5.0}, {"member": "3.12% of the In sites (6.1×10²⁰ cm⁻³)", "HSE06": 0.0, "r²SCAN": 1.0, "TASK": 1.0, "LAK": 2.0}, {"member": "3.7% of the In sites (7.3×10²⁰ cm⁻³)", "HSE06": 0.0, "r²SCAN": 2.0, "TASK": 2.0, "LAK": 3.0}, {"member": "6.25% of the In sites (1.2×10²¹ cm⁻³)", "HSE06": 0.0, "r²SCAN": 1.0, "TASK": 2.0, "LAK": 2.0}], "agreement": {"margin": 8.0, "all methods": {"on_each_member's_sign": {"agree": 0, "disagree": 0, "too_close_to_tell": 4}, "on_each_pair's_order": {"agree": 0, "disagree": 0, "too_close_to_tell": 6}}, "TASK against r²SCAN": {"on_each_member's_sign": {"agree": 0, "disagree": 0, "too_close_to_tell": 4}, "on_each_pair's_order": {"agree": 0, "disagree": 0, "too_close_to_tell": 6}, "mean_difference": 0.25, "mean_absolute_difference_as_percent_of_the_mean_size": null, "mean_absolute_difference_in_changes_between_members_as_percent_of_their_mean_size": null}, "LAK against r²SCAN": {"on_each_member's_sign": {"agree": 0, "disagree": 0, "too_close_to_tell": 4}, "on_each_pair's_order": {"agree": 0, "disagree": 0, "too_close_to_tell": 6}, "mean_difference": 1.0, "mean_absolute_difference_as_percent_of_the_mean_size": null, "mean_absolute_difference_in_changes_between_members_as_percent_of_their_mean_size": null}, "HSE06 against r²SCAN": {"on_each_member's_sign": {"agree": 0, "disagree": 0, "too_close_to_tell": 3}, "on_each_pair's_order": {"agree": 0, "disagree": 0, "too_close_to_tell": 3}, "mean_difference": -1.33, "mean_absolute_difference_as_percent_of_the_mean_size": null, "mean_absolute_difference_in_changes_between_members_as_percent_of_their_mean_size": null}}}, {"quantity": "the rise of the vertical absorption edge with holes, at the undoped lattice, in eV", "methods_and_checks": ["Plane-wave PAW calculations in VASP 6.6.1 (our patched build) of ordered supercells with the undoped lattice, on r²SCAN's structures (with rVV10 in a layered host), with no spin–orbit coupling. Our own script unfolds their bands onto the host's. None of these functionals has the carriers' dynamical screening, which narrows a real doped crystal's gap, and only the hybrid has part of their exchange. The rise of the absorption edge, or of the Fermi level over the valence edge, missed our check: for 10 donors in oxides and GaN, HSE06's was always above the measured one, by a median of 0.24 eV, or 82%, and the meta-GGAs' by 0.23 to 0.29 eV. It had the right order in 39 of the 41 pairs of one lab's samples that differ by over 0.05 eV."], "members": [{"member": "1.56% of the In sites (3.1×10²⁰ cm⁻³)", "r²SCAN": 0.178, "TASK": 0.169, "LAK": 0.154}, {"member": "3.12% of the In sites (6.1×10²⁰ cm⁻³)", "HSE06": 0.287, "r²SCAN": 0.29, "TASK": 0.281, "LAK": 0.257}, {"member": "3.7% of the In sites (7.3×10²⁰ cm⁻³)", "HSE06": 0.31, "r²SCAN": 0.314, "TASK": 0.302, "LAK": 0.278}, {"member": "6.25% of the In sites (1.2×10²¹ cm⁻³)", "HSE06": 0.455, "r²SCAN": 0.454, "TASK": 0.443, "LAK": 0.404}], "agreement": {"margin": 0.03, "all methods": {"on_each_member's_sign": {"agree": 4, "disagree": 0}, "on_each_pair's_order": {"agree": 5, "disagree": 0, "too_close_to_tell": 1}}, "TASK against r²SCAN": {"on_each_member's_sign": {"agree": 4, "disagree": 0}, "on_each_pair's_order": {"agree": 5, "disagree": 0, "too_close_to_tell": 1}, "mean_difference": -0.0102, "mean_absolute_difference_as_percent_of_the_mean_size": 3.3, "mean_absolute_difference_in_changes_between_members_as_percent_of_their_mean_size": 1.3}, "LAK against r²SCAN": {"on_each_member's_sign": {"agree": 4, "disagree": 0}, "on_each_pair's_order": {"agree": 5, "disagree": 0, "too_close_to_tell": 1}, "mean_difference": -0.0357, "mean_absolute_difference_as_percent_of_the_mean_size": 11.6, "mean_absolute_difference_in_changes_between_members_as_percent_of_their_mean_size": 9.5}, "HSE06 against r²SCAN": {"on_each_member's_sign": {"agree": 3, "disagree": 0}, "on_each_pair's_order": {"agree": 2, "disagree": 0, "too_close_to_tell": 1}, "mean_difference": -0.002, "mean_absolute_difference_as_percent_of_the_mean_size": 0.8, "mean_absolute_difference_in_changes_between_members_as_percent_of_their_mean_size": 3.0}}}, {"quantity": "the lattice's mean linear strain over the dopants' density, in Å³", "methods_and_checks": ["r²SCAN in VASP 6.6.1 (our patched build): the stress of an ordered supercell, relaxed at the undoped lattice, over the host's stiffness. Against measured lattices, for 17 dopants in Si, Ge, diamond, GaAs, GaSb and two oxides, the median error in the strain over the dopants' density was 0.25 Å³, or 9%, with every sign right, which passed our check. In those oxides, Nb's in SrTiO₃ was 1% too large, and Sn's in In₂O₃ 37% too small. It has no layered host."], "members": [{"member": "1.56% of the In sites (3.1×10²⁰ cm⁻³)", "r²SCAN": -0.48}, {"member": "3.12% of the In sites (6.1×10²⁰ cm⁻³)", "r²SCAN": -0.49}, {"member": "3.7% of the In sites (7.3×10²⁰ cm⁻³)", "r²SCAN": -0.48}, {"member": "6.25% of the In sites (1.2×10²¹ cm⁻³)", "r²SCAN": -0.5}]}]}